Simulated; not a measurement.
{"formula": "Fe2InO4", "space_group": "P2/c", "property": "surface energy and band edges", "of": {"face": "(2 0 -1)", "termination": "O, with Fe at 0.76 Å, O at 1.91 Å, O at 2.22 Å, In at 2.37 Å, O at 2.52 Å, Fe at 2.67 Å and O at 3.82 Å beneath it as cut"}, "method": {"name": "r²SCAN on a slab, with HSE06 for the band edges that are marked so", "program": "dft", "known_error": "Magnets with a gap are untested, and on ten faces of other crystals ionisation energies were on average 0.8 eV too low in r²SCAN and 0.4 eV off in HSE06, and up to 1.7 and 1.1 too low."}, "notes": ["The slab was started in the crystal's magnetic order, and no other was tried at the face.", "The moments are sizes, for each element's outermost atoms, however deep those lie. Each is within a sphere whose radius is about 0.4 of its atom's shortest bond, so a change in that bond at the face changes the value by that alone.", "The cut isn't flat, but goes round some atoms.", "The cut breaks 18.5 Fe–O (1.96 to 2.19 Å) and 4.6 In–O (2.19 Å) bonds per nm², for the two new faces together.", "The slab's atoms weren't shaken in DFT, so any distortion that orders the orbitals at the face may have been missed. In our tests with a U on six faces whose ions have a choice of orbitals, shaking lowered two surface energies, by 12 and 23%.", "The slab is bare and stoichiometric. A learned potential (PET-OMat) chose its cut and starting positions, from which r²SCAN relaxed it, with its middle held. A reconstruction may have been missed.", "The remaining notes are on the crystal's structure and ground state.", "The crystal's structure is within 0.1 Å of space group C2/m.", "r²SCAN can choose the wrong magnetic order, or give one to a crystal that really has none.", "r²SCAN puts the magnetic metals Cr, Fe and Co too low in energy beside many of their compounds, so this crystal's energy above the hull may be too high."], "caution": "Some of these results are doubtful; see the notes after them.", "structure": {"cell": {"a": 8.701, "b": 3.394, "c": 5.735, "beta": 103.06}, "sites": [["Fe", "4g", 0.3596, 0.2457, 0.0477], ["In", "2e", 0, 0.2509, 0.25], ["O", "4g", 0.1241, 0.2489, 0.9586], ["O", "4g", 0.3829, 0.2572, 0.3955]], "relaxed_in": "r²SCAN", "starting_structure": "a calculated one from the Materials Project", "slab": {"atoms": 140, "thickness_A": 19.1, "surface_cell": {"a": 6.79, "b": 13.18, "gamma": 75.1}}}, "values": {"surface_energy_J_per_m2": null, "ionisation_energy_eV": 4.71, "electron_affinity_eV": 4.39, "ionisation_energy_hse06_eV": 4.67, "electron_affinity_hse06_eV": 3.62, "gap_at_face_eV": 0.32, "tensile_surface_stress_averaged_over_directions_N_per_m": 1.7, "outer_atoms_move_out_from_slab_middle_A": {"O": -0.28}, "moment_within_spheres_of_topmost_atoms_μB": {"Fe": 3.48}, "their_moment_within_spheres_in_the_crystal_μB": {"Fe": 3.51}}, "ground_state": {"method": "r²SCAN", "program": "dft", "energy_above_hull_meV_per_atom": 42, "magnetic_order": "antiferromagnetic"}, "notes_on_the_results": {"notes": ["Relaxed in a learned potential, the crystal would itself distort in this face's cell. That may have lowered the surface energy by up to 0.13 J/m², so it isn't given as a value. The slab's free planes may have distorted too, so its other values are less sure.", "HSE06 was run on a mesh that is coarse for a slab with no gap, so its band edges are less sure.", "HSE06 changes the step in potential across the face by 0.5 eV, far more than usual, so its band edges are less sure.", "The surface stress isn't converged with thickness: a thinner slab gives 2.0 N/m.", "In r²SCAN+U (U = 2.5 eV on Fe) the crystal is a metal. Here it's relaxed and cut without the U, which our slabs keep only for closed shells, or for magnets with a clear gap. The slab's d or f electrons may still have settled in other orbitals than the crystal's, which isn't checked directly.", "The remaining notes are on the crystal's structure and ground state.", "The crystal's relaxation began in space group R-3m with 7 atoms in the primitive cell, and didn't keep that symmetry.", "Without a U, the gap in r²SCAN of a compound with moments on an open d shell can be several times too narrow."]}, "run_times": {"this_property": ["The learned potential PET-OMat, first guess at the structure, which DFT may not use (28 atoms): 13 s on 4 vCPUs (AMD EPYC).", "The learned potential PET-OMat, screening and relaxations of candidate slabs, 6 runs: from 8 s (at most 96 atoms) to 4.0 min (at most 200 atoms, 9 faces) on 16 vCPUs, summing to 10 min.", "r²SCAN relaxation in a fixed cell, 7 runs (spin-polarised, cell with vacuum): from 3.7 min (84 atoms, 16 k-points, 7 steps) to 14 min (140 atoms, 18 k-points, 7 steps) on 16 vCPUs (AMD EPYC), summing to 46 min.", "r²SCAN relaxation in a fixed cell (168 atoms, 18 k-points, spin-polarised, cell with vacuum, 9 steps): 11 min on 32 vCPUs (AMD EPYC).", "r²SCAN single point, 11 runs (spin-polarised): from 22 s (28 atoms, 105 k-points) to 19 min (140 atoms, 40 k-points, cell with vacuum) on 16 vCPUs (AMD EPYC), summing to 55 min.", "r²SCAN single point (168 atoms, 32 k-points, spin-polarised, cell with vacuum): 14 min on 32 vCPUs (AMD EPYC).", "r²SCAN single point with band energies, 4 runs (spin-polarised): from 8 s (28 atoms, 30 k-points, bands at 1 k-point) to 20 min (140 atoms, 40 k-points, bands at 17 k-points, cell with vacuum) on 16 vCPUs (AMD EPYC), summing to 24 min.", "r²SCAN single point with band energies (168 atoms, 32 k-points, bands at 17 k-points, spin-polarised, cell with vacuum): 14 min on 32 vCPUs (AMD EPYC).", "HSE06 single point with band energies (28 atoms, 30 k-points, bands at 2 k-points, spin-polarised): 51 s on 16 vCPUs (AMD EPYC).", "HSE06 single point, 2 runs (6 k-points, spin-polarised, cell with vacuum): 9.2 min (84 atoms) and 38 min (112 atoms) on 32 vCPUs (AMD EPYC).", "HSE06 single point (56 atoms, 9 k-points, spin-polarised, cell with vacuum): 16 min on 16 vCPUs (AMD EPYC).", "Together these used 87 vCPU-hours.", "These runs were for 3 cuts of its faces together."]}}